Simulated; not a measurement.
{"formula": "ScCo3C", "space_group": "Pm-3m", "property": "surface energy and work function", "of": {"face": "(1 1 0)", "terminations": ["ScCoC, with 2 Co at 1.35 Å beneath it as cut", "2 Co, with ScCoC at 1.35 Å beneath it as cut"]}, "method": {"name": "r²SCAN on a slab", "program": "dft", "known_error": "In our r²SCAN tests on four faces of Fe and Ni, work functions were 0.25 to 1.0 eV too low, and Fe's mean surface energy matched measurement; other magnets' are untested."}, "notes": ["The surface stress is rough: in our test on one face of a metal, it went from 0.8 to 1.9 N/m with the mesh and the thickness.", "The moments are sizes, for each element's outermost atoms, however deep those lie. Each is within a sphere whose radius is about 0.4 of its atom's shortest bond, so a change in that bond at the face changes the value by that alone.", "The cut breaks 28.9 Co–Co (2.71 Å), 28.9 Sc–Co (2.71 Å) and 9.6 Co–C (1.92 Å) bonds per nm², for the two new faces together.", "The slab's two sides differ, so its energy and stress are their means, and any pair of numbers is in the order of the terminations.", "The slab is bare and stoichiometric. A learned potential (PET-OMat) chose its cut and starting positions, from which r²SCAN relaxed it, with its middle held. A reconstruction may have been missed, and no other thickness was tried.", "The remaining notes are on the crystal's structure and ground state.", "r²SCAN puts the magnetic metals Cr, Fe and Co too low in energy beside many of their compounds, so one that has been made can seem unstable, most of all where that element is among its competing phases.", "r²SCAN can give a metal moments that are too large, or that the real one lacks, and can choose the wrong order."], "caution": "Some of these results are doubtful; see the notes after them.", "values": {"mean_surface_energy_J_per_m2": 2.49, "work_function_eV": [3.24, 4.24], "mean_tensile_surface_stress_averaged_over_directions_N_per_m": 1.7, "outer_atoms_move_out_from_slab_middle_A": [{"Co": -0.21, "C": -0.04, "Sc": -0.06}, {"Co": -0.08}], "moment_within_spheres_of_topmost_atoms_μB": [{"Co": 0.41}, {"Co": 1.74}], "their_moment_within_spheres_in_the_crystal_μB": [{"Co": 1.24}, {"Co": 1.24}]}, "structure": {"cell": {"a": 3.833}, "sites": [["Sc", "1a", 0, 0, 0], ["Co", "3c", 0, 0.5, 0.5], ["C", "1b", 0.5, 0.5, 0.5]], "relaxed_in": "r²SCAN", "starting_structure": "a calculated one from the Materials Project", "slab": {"atoms": 20, "thickness_A": 10.8, "surface_cell": {"a": 3.83, "b": 5.42, "gamma": 90.0}}}, "ground_state": {"method": "r²SCAN", "program": "dft", "energy_above_hull_meV_per_atom": 84, "magnetic_order": "ferromagnetic"}, "notes_on_the_results": {"notes": ["Those differ slightly, which adds to the error of any difference between the runs, and can by itself fail a check.", "The slab was started in the crystal's magnetic order, and no other was tried, but the spins of some Co atoms near a face turned over.", "Another cut of this face gives 2.51 J/m²."]}, "run_times": {"this_property": ["The learned potential PET-OMat, first guess at the structure, which DFT may not use (5 atoms): 9 s on 4 vCPUs (AMD EPYC).", "The learned potential PET-OMat, screening and relaxations of candidate slabs, 3 runs (at most 96 atoms): from 26 s (1 face) to 1.9 min (7 faces) on 16 vCPUs (AMD EPYC), summing to 3.0 min.", "r²SCAN relaxation in a fixed cell, 4 runs (spin-polarised, cell with vacuum): from 35 s (15 atoms, 100 k-points, 6 steps) to 4.0 min (50 atoms, 28 k-points, 6 steps) on 16 vCPUs (AMD EPYC), summing to 6.9 min.", "r²SCAN single point, 7 runs (spin-polarised): from 27 s (15 atoms, 225 k-points, cell with vacuum) to 3.0 min (50 atoms, 60 k-points, cell with vacuum) on 16 vCPUs (AMD EPYC), summing to 9.2 min.", "r²SCAN single point, 3 runs (5 atoms, spin-polarised): from 22 s (3,825 k-points) to 49 s (3,600 k-points) on 4 vCPUs (AMD EPYC), summing to 94 s.", "r²SCAN relaxation in a fixed cell, with its SCF unconverged (20 atoms, 70 k-points, spin-polarised, cell with vacuum): 7.8 min on 16 vCPUs (AMD EPYC).", "r²SCAN relaxation in a fixed cell (20 atoms, 70 k-points, spin-polarised, cell with vacuum, 6 steps): 26 min on 16 vCPUs (AMD EPYC).", "Together these used 14 vCPU-hours.", "These runs were for 5 cuts of its faces together."]}}